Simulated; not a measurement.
{"formula": "FeP4", "space_group": "C2/c", "property": "band gap", "method": {"name": "HSE06, without phonons or spin–orbit coupling, but for the values that name the coupling", "program": "dft", "known_error": "In our tests on eight compounds of Cr, Fe, Co or Ni without moments, HSE06's gap was always wider than the measured one, by 0.5 to 2.3 eV, about as much as it lay above plain r²SCAN's."}, "notes": ["If this gap lies between the filled and the empty d levels of Fe, HSE06 may overstate it, since in pyrite it sets such levels over 1 eV farther apart than GW does (Zhang and Jiang, 2021, Front. Chem. 9, 747972).", "Coordinates of k are in the reciprocal axes of the conventional cell."], "values": {"band_gap_eV": 1.73, "gap_type": "indirect", "valence_top_at": "zone-boundary point k = (0.5, 0.5, −0.5)", "conduction_bottom_at": "zone-boundary point k = (0, 1, 0)", "least_direct_gap_eV": 1.85, "least_direct_gap_at": "zone-boundary point k = (0, 1, 0)", "band_gap_with_spin_orbit_eV": 1.72}, "measured": ["Measured on FeP4 (monoclinic, P21/c): band gap 0.32 eV (300 K, thermal gap, twice the resistivity activation energy, resistivity vs temperature)."], "structure": {"cell": {"a": 5.044, "b": 10.38, "c": 11.067, "beta": 91.23}, "sites": [["Fe", "4c", 0.25, 0.25, 0], ["Fe", "4e", 0, 0.576, 0.25], ["P", "8f", 0.0395, 0.407, 0.5498], ["P", "8f", 0.0605, 0.1032, 0.5241], ["P", "8f", 0.2009, 0.0721, 0.7161], ["P", "8f", 0.201, 0.2326, 0.2075]], "relaxed_in": "r²SCAN", "starting_structure": "a measured one from the Crystallography Open Database"}, "ground_state": {"method": "r²SCAN", "program": "dft", "energy_above_hull_meV_per_atom": 0, "band_gap_eV": 1.1, "magnetic_order": "none"}, "notes_on_the_results": {"notes": ["The gap with spin–orbit coupling is HSE06's, less the 0.01 eV that the coupling takes from the gap in r²SCAN on this structure."]}, "run_times": {"this_property": ["HSE06 single point with band energies (20 atoms, 75 k-points, bands at 8 k-points): 48 s on 16 vCPUs (AMD EPYC).", "r²SCAN+SOC single point with band energies (20 atoms, 30 k-points, with a search for the band edges over many further k-points): 26 s on 16 vCPUs (AMD EPYC).", "Together these used 20 vCPU-minutes.", "Of these, the runs added for a study of the band edges with spin–orbit coupling (methods run: r²SCAN+SOC) used 6.9 vCPU-minutes.", "A calculation may also rest on runs that weren't added for it."]}}